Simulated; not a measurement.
{"formula": "LiAgTe", "space_group": "F-43m", "property": "refractive index and optical absorption", "method": {"name": "r²SCAN by independent particles, moved to HSE06's gap, without excitons, local fields, phonons or spin–orbit coupling", "program": "dft", "known_error": "In our tests on 54 crystals with direct gaps over 1.2 eV, it missed the refractive index measured below the gap by 3% on average, while Abbe numbers were about a quarter too high, and absorption near the edge was often only half the measured."}, "notes": ["The onsets share the error of HSE06's gap. In our tests on 80 compounds of Cu or Ag, HSE06 missed the measured gap by 0.35 eV on average, and was usually too narrow.", "The remaining notes are on the crystal's structure and ground state.", "r²SCAN puts Cu's and Ag's filled d levels too high, so such a compound's gap is typically 0.6 to 1.1 eV too narrow, and can close.", "With spin–orbit coupling a gap in r²SCAN is usually too narrow, so it needn't be nearer the real one than the gap without."], "caution": "Some of these results are doubtful; see the notes after them.", "values": {"refractive_index_at_long_wavelengths": 2.68, "electronic_permittivity": 7.19, "refractive_index_at_589_nm": 3.0, "abbe_number": null, "onset_of_direct_absorption_at_1_per_μm_eV": 1.65, "onset_above_band_gap_eV": 0.03, "onset_of_direct_absorption_at_10_per_μm_eV": 2.69, "direct_absorption_at_589_nm_per_μm": 4.7, "efficiency_of_an_ideal_solar_cell_0.5_μm_thick_by_direct_absorption_percent": 28.5}, "structure": {"cell": {"a": 6.602}, "sites": [["Li", "4a", 0, 0, 0], ["Ag", "4b", 0.5, 0.5, 0.5], ["Te", "4c", 0.25, 0.25, 0.25]], "relaxed_in": "r²SCAN", "starting_structure": "a calculated one from the Open Quantum Materials Database"}, "ground_state": {"method": "r²SCAN", "program": "dft", "energy_above_hull_meV_per_atom": 11, "magnetic_order": "none"}, "notes_on_the_results": {"notes": ["Every transition is moved up by 0.40 eV, which makes the least direct gap 1.62 eV, as in HSE06. That is also its band gap.", "The transition across r²SCAN's least direct gap, at Γ, is allowed: its Kane energy 2|p|²/m is 7.57 eV, as a mean over polarisations. That is summed over the 3 transitions within about 0.03 eV of the lowest.", "Up to 9 eV, the mean ε₂, smoothed by 0.1 eV, has peaks of 17 at 5.0 eV, 14 at 5.8 eV and 5.2 at 7.9 eV.", "Light of 589 nm lies above the direct gap, so the index there is the real part of a complex one, which we haven't tested and which can change fast with the wavelength. The index rises by 0.0949 from 656 to 486 nm, for an Abbe number of 21.1, which doesn't count, since the crystal absorbs at or near those wavelengths.", "Sunlight (AM1.5G) offers 24.9 mA/cm² above the band gap of 1.62 eV, of which a film 500 nm thick on a mirror, with no reflection at its front, absorbs 23.5. With only the radiative loss of a perfect absorber with that gap, a film's efficiency would be 28.5%.", "Spin–orbit coupling, which is left out, narrows the least direct gap by 0.24 eV, and may move the onsets by as much. The absorption at 589 nm could then be much stronger.", "The remaining notes are on the crystal's structure and ground state.", "An estimate puts this formula's other structure higher. It rests on a stored DFT result in the DFT code's r²SCAN+rVV10, shifted by a fit to the scale of the DFT code's r²SCAN. Only the shift depends on a structure that a learned potential relaxed."]}, "run_times": {"this_property": ["HSE06 single point (3 atoms, 6×6×6 k-mesh): 7 s on 16 vCPUs (Intel Xeon).", "r²SCAN single point with independent-particle optics (3 atoms, 6×6×6 k-mesh, 34 bands, k·p interpolation between the k-points): 15 s on 4 vCPUs (Intel Xeon).", "r²SCAN single point with independent-particle optics (3 atoms, 6×6×6 k-mesh, 1 k-point for the optics, 6 empty bands): 5 s on 4 vCPUs (Intel Xeon).", "Together these used 3.2 vCPU-minutes."]}}